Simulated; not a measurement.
{"formula": "MnBe12", "space_group": "I4/mmm", "property": "magnetic moments under pressure", "method": {"name": "r²SCAN, from cells of slightly less and more volume with the shape and atoms relaxed, at 0 K", "program": "dft", "known_error": "In our tests of r²SCAN on three strongly magnetic metals, the net moment's fall with pressure was within 12% of the measured one in two of them, but three times too small in YFe₂, and in 29 crystals whose d ln m/d ln V was 1 or more, another meta-GGA found no magnetic order in half, and typically differed by a factor of two in the rest."}, "notes": ["The remaining notes are on the crystal's structure and ground state.", "r²SCAN can give a metal moments that are too large, or that the real one lacks, and can choose the wrong order."], "structure": {"cell": {"a": 7.211, "c": 4.114}, "sites": [["Mn", "2a", 0, 0, 0], ["Be", "8f", 0.25, 0.25, 0.25], ["Be", "8i", 0.3482, 0, 0], ["Be", "8j", 0.2857, 0.5, 0]], "relaxed_in": "r²SCAN", "starting_structure": "a calculated one from the Materials Project"}, "values": {"log_moment_slope_with_log_volume": 1.57, "hydrostatic_bulk_modulus_GPa": 116}, "ground_state": {"method": "r²SCAN", "program": "dft", "energy_above_hull_meV_per_atom": 9, "magnetic_order": "ferromagnetic"}, "notes_on_the_results": {"notes": ["With 2% less and more volume (steps of 0.02 in ln V), and the shape and atoms relaxed, in the same magnetic order, the pressure changes by +2.42 and −2.22 GPa, which is a bulk modulus of 116 GPa. Each 1% of volume changes a by 0.32% and c by 0.36%.", "The integral of the spin density's size, which is 0.30 μB per atom, changes by −3.11% when squeezed and by +3.17% when stretched, so d ln m/d ln V is 1.57. The net moment changes by −0.063 and +0.078 μB per formula unit."]}, "run_times": {"this_property": ["r²SCAN relaxation in a fixed cell, 5 runs (13 atoms, 864 k-points, spin-polarised): from 8 s (1 step) to 13 s (3 steps) on 16 vCPUs (AMD EPYC), summing to 51 s."]}}